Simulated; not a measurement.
{"formula": "Pd3Sn2Se2", "space_group": "R-3m", "property": "orbital make-up of the electronic states", "method": {"name": "r²SCAN, with Löwdin's projections of the states", "program": "our DFT code", "known_error": "In our tests on 61 crystals, our DFT code and VASP agreed within 0.05 eV on a centre and 1 point on a share nine times in ten, but another choice of orbitals often changes a share by 10 to 60% of itself, and typically moves a centre by 0.1 eV, or by 0.3 for an early metal's d and 0.7 for a metal's p."}, "notes": ["Our DFT code projects the states on free atoms' orbitals, made orthogonal by Löwdin's method, and our own script averages over energy, so counts and shares are approximate.", "A shell's centre is the mean energy of the middle 80% of its filled states, over all its element's atoms, and its marks are the means around their 10% and 90% points. Its count includes its share of the bonds, so a formally empty shell has one too.", "Energies are from the Fermi level, and states are counted down to −12 eV, or −17 for Sn 5s, Sn 5p and Se 4p. A shell may have gaps between its marks, so its centre is a mean and needn't be a level. Weight in a distant band can pull a mark far out, and the centre too.", "Densities of states are of both spins, and are converged to about 5%, except beside narrow peaks and in dips. Those at the Fermi level are averaged over about 0.1 eV, so beside a steep edge they take in its tail.", "The rest of the states lies in shells that aren't named, such as most elements' outer s, or in no orbital, as between the atoms. Most metals' empty p shells aren't projected on, so their neighbours' counts and shares take in part of that weight.", "These states are calculated without spin–orbit coupling, which would split Se 4p and Sn 5p."], "values": {"filled_shells": {"Pd 4d": {"electrons_per_atom": 9.2, "centre_eV": -3.18, "lower_mark_eV": -5.1, "upper_mark_eV": -1.4}, "Sn 5s": {"electrons_per_atom": 1.7, "centre_eV": -6.73, "lower_mark_eV": -8.5, "upper_mark_eV": -0.9}, "Sn 5p": {"electrons_per_atom": 2.1, "centre_eV": -3.55, "lower_mark_eV": -7.3, "upper_mark_eV": -0.9}, "Se 4p": {"electrons_per_atom": 4.4, "centre_eV": -3.71, "lower_mark_eV": -6.5, "upper_mark_eV": -0.8}}, "states_at_the_fermi_level_per_eV_per_atom": 0.51, "mean_states_per_eV_per_atom_in_ranges_from_the_fermi_level": {"−1.5 to 0 eV": 0.54, "−0.3 to 0 eV": 0.65, "0 to 0.3 eV": 0.27, "0 to 1.5 eV": 0.33}, "shares_at_the_fermi_level_percent": {"Pd 4d": 39, "Se 4p": 30, "Sn 5p": 13, "Sn 5s": 9, "the rest": 8}, "states_at_the_fermi_level_per_eV_per_atom_of_its_element": {"Pd 4d": 0.47, "Sn 5s": 0.16, "Sn 5p": 0.24, "Se 4p": 0.54}}, "structure": {"cell": {"a": 5.907, "c": 14.176}, "sites": [["Pd", "9d", 0.5, 0, 0.5], ["Sn", "3a", 0, 0, 0], ["Sn", "3b", 0, 0, 0.5], ["Se", "6c", 0, 0, 0.2919]], "relaxed_in": "r²SCAN", "starting_structure": "a calculated one from the Alexandria database"}, "ground_state": {"method": "r²SCAN", "program": "our DFT code", "energy_above_hull_meV_per_atom": 112, "magnetic_order": "none"}, "notes_on_the_results": {"notes": ["Within 1.5 eV of the Fermi level the density of states, per eV and atom and averaged over about 0.1 eV, is highest (0.75) at the lower end of that range. Within 1.5 eV of the Fermi level it is lowest (0.19) at +0.30 eV."]}, "run_times": {"this_property": ["Our DFT code, r²SCAN single point with density of states (7 atoms, 8×8×8 k-mesh, 14×14×14 k-mesh for the density of states): 16 s on 16 vCPUs (AMD EPYC)."]}}